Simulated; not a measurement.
{"formula": "AgInTeSe", "space_group": "Cc", "property": "point defect", "of": {"defect": "Se on Te's site"}, "method": {"name": "r²SCAN+rVV10 supercell at one k-point, searched from several starting structures in PBEsol, corrected for its size, and set against HSE06's band edges", "program": "VASP 6.6.1, with our DFT code for the band edges and the permittivity, and pydefect 0.10.1 for the correction"}, "notes": ["An electron that might trap itself beside it wasn't sought. Only the nearest neighbours are listed, so longer bonds may be left out.", "The remaining notes are on the crystal's structure and ground state.", "r²SCAN+rVV10 puts Cu's and Ag's filled d levels too high, so such a compound's gap is typically 0.6 to 1.1 eV too narrow, and can close.", "With spin–orbit coupling a gap in r²SCAN+rVV10 is usually too narrow, so it needn't be nearer the real one than the gap without."], "caution": "Some of these results are doubtful; see the notes after them.", "structure": {"cell": {"a": 8.888, "b": 8.899, "c": 7.527, "beta": 125.23}, "sites": [["Ag", "4a", 0, 0.1396, 0], ["In", "4a", 0.0198, 0.383, 0.4984], ["Te", "4a", 0.135, 0.1214, 0.7482], ["Se", "4a", 0.1362, 0.3796, 0.2495]], "relaxed_in": "r²SCAN+rVV10", "starting_structure": "a calculated one from the Open Quantum Materials Database"}, "values": {"host_band_gap_eV": 0.92, "stable_charges": [0], "transition_levels": [], "formation_energy_with_fermi_level_at_valence_band_top_eV": {"0": 0.05}, "formation_energy_with_fermi_level_in_mid_gap_eV": 0.05, "growth_for_these_energies": {"favours_the_defect": "most", "chemical_potentials_from_elements_at_0_K_eV": {"Se": -0.35, "Te": 0.0}, "in_equilibrium_with": ["the phases into which the crystal would decompose, in its place", "solid Ag₂Te from the Materials Project", "solid AgIn₃Se₅ (structure by analogy)", "solid AgInTe₂ from the Materials Project"]}}, "ground_state": {"method": "r²SCAN+rVV10", "program": "our DFT code", "energy_above_hull_meV_per_atom": 7, "magnetic_order": "none"}, "notes_on_the_results": {"notes": ["Charges from +2 to −2 were calculated, in a supercell of 48 atoms whose images lie 11.7 Å apart. There, at one mean-value k-point, away from Γ, VASP relaxed 15 defect structures with PBEsol, and then, with r²SCAN+rVV10, the best at each charge that the defect held. A relaxation stops, often at its first step in the second functional, once it is predicted to gain under 4 meV more in the first or 8 meV in the second, and that gain is counted. One that runs out of steps may have up to 50 meV left. The size correction (after Kumagai and Oba) uses a static permittivity of 10.3 to 11.2 by axis, from our DFT code's perturbation theory with r²SCAN. That functional gives this crystal a direct gap of only 0.48 eV, so the permittivity is a rough one, from a coarse k-mesh that avoids the points of high symmetry.", "Aligned by the mean electrostatic potential, HSE06's valence-band top lies 0.29 eV below r²SCAN+rVV10's, and its conduction-band bottom 0.20 eV above r²SCAN+rVV10's, whose gap is 0.43 eV with the supercell's settings. These values leave out spin–orbit coupling, which narrows the ground state's gap by 0.10 eV. Unless it is said below, a deep level stays put while those edges move, so its depth changes by that edge's shift.", "The defect is neutral at every Fermi level, with no level in the gap.", "At a charge of 0, it has 2 In at 2.64 Å and 2 Ag at 2.67 to 2.70 Å, where Te had 2 Ag at 2.78 Å and 2 In at 2.79 Å.", "These energies put the crystal 7 meV per atom above its competing phases of other formulas, which is within the functional's error, so it is taken as level with them, which narrows the chemical potentials' range or fixes them."], "on_the_method": {"known_error": "This sort of defect wasn't checked systematically, but donors' levels deeper than 0.1 eV were 0.4 eV from measured ones on average, and anion vacancies' 0.6 eV; formation energies were 0.5 eV off for Schottky and Frenkel pairs, nearly all in halides, and a like calculation of neutral oxygen vacancies was 0.8 eV off."}}, "run_times": {"this_property": ["Our DFT code, r²SCAN single point, 2 runs (8 atoms): 12 s (36 k-points) and 30 s (180 k-points) on 4 vCPUs (AMD EPYC).", "Our DFT code, r²SCAN single point with band energies (8 atoms, 100 k-points, bands at 146 k-points): 18 s on 16 vCPUs (AMD EPYC).", "Our DFT code, r²SCAN single point with band energies (8 atoms, 100 k-points, bands at 5 k-points): 19 s on 4 vCPUs (AMD EPYC).", "Our DFT code, HSE06 single point with band energies (8 atoms, 75 k-points, bands at 1 k-point): 2.7 min on 16 vCPUs (AMD EPYC).", "Our DFT code, HSE06 single point (8 atoms, 75 k-points): 2.3 min on 16 vCPUs (AMD EPYC).", "Our DFT code, r²SCAN single point with band energies (8 atoms, 75 k-points, bands at 4 k-points): 14 s on 4 vCPUs (AMD EPYC).", "Our DFT code, r²SCAN DFPT permittivity and Born charges with their ground state (8 atoms, 32 k-points): 2.3 min on 16 vCPUs (AMD EPYC).", "Our DFT code, r²SCAN DFPT Γ-point phonons with their ground state (8 atoms, 32 k-points): 12 min on 16 vCPUs (AMD EPYC).", "pydefect, finite-size charge corrections, 12 runs: 2 s each on 4 vCPUs (AMD EPYC), summing to 24 s.", "Its runs, timed or not, include those on the perfect crystal, and any on an element, but not those behind its hull of competing phases."]}}